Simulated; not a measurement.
{"formula": "Rb3Li2F6", "space_group": "Fmmm", "property": "Bader charges", "method": {"name": "r²SCAN, with Bader's analysis of the density", "program": "our DFT code", "known_error": "In our tests on over 100 crystals, our DFT code's and VASP's mean charges of an element differed by 0.01 e in the median, and by about 0.3 e at most, in perchlorates, where our DFT code's match a calculation with all the electrons."}, "notes": ["Sites are numbered by element in the order of the structure's list, and are given only where an element's atoms differ by 0.05 e or more.", "A Bader charge is not an oxidation state: in a salt it's usually smaller, and in an alloy it also counts how the atoms share the space.", "Our own script averages the atoms' charges, and gives any maximum of the density on a bond between two like atoms of a non-metal or metalloid to those atoms.", "Electrons between the atoms, as in an electride, count as an atom's unless the density has a maximum there.", "The remaining notes are on the crystal's structure and ground state.", "r²SCAN can give a metal moments that are too large, or that the real one lacks, and can choose the wrong order."], "caution": "The crystal's structure or ground state is in some doubt; see the notes after the results.", "values": {"mean_charges_e": {"Rb": 0.9, "Li": 0.91, "F": -0.75}, "charges_of_unlike_sites_e": {"F1": -0.83, "F2": -0.71}, "mean_basin_volumes_Å3": {"Rb": 24.1, "Li": 3.1, "F": 16.0}}, "structure": {"cell": {"a": 5.437, "b": 5.767, "c": 22.647}, "sites": [["Rb", "4a", 0, 0, 0], ["Rb", "8i", 0, 0, 0.1838], ["Li", "8i", 0, 0, 0.3919], ["F", "8i", 0, 0, 0.3097], ["F", "16j", 0.25, 0.25, 0.0882]], "relaxed_in": "r²SCAN", "starting_structure": "a calculated one from the Alexandria database"}, "ground_state": {"method": "r²SCAN", "program": "our DFT code", "energy_above_hull_meV_per_atom": 49, "magnetic_order": "ferromagnetic", "kind_of_order_is_decided_in_this_method": false}, "notes_on_the_results": {"notes": ["The remaining notes are on the crystal's structure and ground state.", "The crystal's relaxation began in space group I4/mmm with 11 atoms in the primitive cell, and didn't keep that symmetry.", "The magnetic order is undecided, since the lowest states are too close to rank with confidence.", "The ground state's Fermi level lies about 0.3 eV below a gap of about 6.5 eV, with 1 hole between them for every 11 atoms. The crystal's carriers and moments are those of holes in its anions' p bands. A functional without exact exchange spreads such holes too far, and so can a hybrid on the same symmetric structure. A real crystal would probably trap them, on single anions or in bonds between two, and not be a magnetic metal."]}, "run_times": {"this_property": ["Our DFT code, r²SCAN single point with Bader charges (22 atoms, 400 k-points, spin-polarised): 2.5 min on 16 vCPUs (Intel Xeon)."]}}